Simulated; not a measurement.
{"formula": "Ba3Th2ZrAs6", "space_group": "C2/m", "property": "relaxed structure and formation energy", "method": {"name": "r²SCAN+rVV10", "program": "our DFT code"}, "notes": ["A learned potential took the relaxation's first steps, and DFT finished it. No distortion of lower symmetry was looked for, except any that an order of spins or orbitals brings, so the crystal may be unstable against one.", "The values with spin–orbit coupling rest on a further run, with no atom moved. All the others leave it out. In our tests on ThN and ThTe, the coupling raised the formation energy by 0.01 eV per atom in our DFT code, but by 0.06 and 0.03 in VASP.", "The hull is built from a list of measured and predicted phases of these elements, in the same method. Most of those were relaxed by a learned potential and then loosely by DFT, which in a few left the potential's cell as it was.", "In our tests the cohesive energies of 22 transition metals missed by 0.4 eV per atom on average, and a compound carries its elements' errors in proportion.", "In our tests the cohesive energies of Th to Cm missed by up to 1 eV per atom.", "A label such as Ba1 counts that element's sites, in the structure's order.", "Our list of phases has no other structure of this formula, so none was compared.", "Thorium has no stable isotope, so this crystal is radioactive.", "With spin–orbit coupling a gap in r²SCAN+rVV10 is usually too narrow, so it needn't be nearer the real one than the gap without."], "caution": "Some of these results are doubtful; see the notes after them.", "structure": {"cell": {"a": 7.461, "b": 12.925, "c": 7.872, "beta": 108.46}, "sites": [["Ba", "2a", 0, 0, 0], ["Ba", "4g", 0, 0.3316, 0], ["Th", "4h", 0, 0.1664, 0.5], ["Zr", "2d", 0, 0.5, 0.5], ["As", "4i", 0.2518, 0, 0.7096], ["As", "8j", 0.2286, 0.3408, 0.7083]], "relaxed_in": "r²SCAN+rVV10", "before_relaxation": {"source": "a calculated one from the Alexandria database", "space_group": "C2/m", "cell": {"a": 7.516, "b": 13.018, "c": 7.921, "beta": 108.47}, "sites": [["Ba", "2a", 0, 0, 0], ["Ba", "4g", 0, 0.3318, 0], ["Th", "4h", 0, 0.1663, 0.5], ["Zr", "2d", 0, 0.5, 0.5], ["As", "4i", 0.2505, 0, 0.7082], ["As", "8j", 0.2284, 0.3405, 0.7069]]}}, "values": {"formation_energy_eV_per_atom": -1.486, "energy_above_hull_meV_per_atom": 21, "cohesive_energy_eV_per_atom": 5.13, "band_gap_eV": 0.18, "gap_is_direct": false, "least_direct_gap_eV": 0.54, "density_g_per_cm3": 6.53, "volume_Å3_per_atom": 30.01, "magnetic_order": "none", "formation_energy_with_spin_orbit_eV_per_atom": -1.488, "band_gap_with_spin_orbit_eV": 0.07, "least_direct_gap_with_spin_orbit_eV": 0.37, "dimensions_of_bonding": 3, "is_polar": false, "nearest_neighbours_Å": {"Zr–As": 2.84, "Th–As": 2.98, "Ba–As": 3.27}, "neighbours": {"Ba1": "6 As (4 at 3.27 and 2 at 3.39 Å) [BaAs₆ octahedron, angles 78 to 102°]", "Ba2": "6 As (4 at 3.27 and 2 at 3.38 Å) [BaAs₆ octahedron, angles 78 to 100°]", "Th": "6 As (2 at 2.98 and 4 at 2.99 Å) [ThAs₆ octahedron, angles 82 to 95°]", "Zr": "6 As at 2.84 Å [ZrAs₆ octahedron]", "As1": "1 Zr at 2.84 Å, 2 Th at 2.99 Å and 3 Ba (2 at 3.27 and 1 at 3.39 Å)", "As2": "1 Zr at 2.84 Å, 2 Th at 2.98 and 2.99 Å and 3 Ba (2 at 3.27 and 1 at 3.38 Å)"}, "lowest_mixture_of_other_formulas": [{"formula": "BaThAs2", "space_group": "R-3m", "share_of_atoms": 0.667, "formation_energy_eV_per_atom": -1.588, "structure_is_from": "OQMD"}, {"formula": "BaZrAs2", "space_group": "R-3m", "share_of_atoms": 0.333, "formation_energy_eV_per_atom": -1.345, "structure_is_from": "Alexandria"}], "energy_above_that_mixture_meV_per_atom": 21}, "notes_on_the_results": {"notes": ["With a gap as narrow as this crystal's, r²SCAN+rVV10 can put the wrong valley lowest, as it does in Ge.", "Through its 6 As, each Ba shares edges with 6 Ba, 4 Th and 2 Zr, and corners with 4 Th and 2 Zr. Through its 6 As, Th shares edges with 6 Ba, 3 Th and 3 Zr, and corners with 6 Ba. Through its 6 As, Zr shares edges with 6 Ba and 6 Th, and corners with 6 Ba.", "The formation energy is relative to bcc Ba, fcc Th, ω-Zr (lower in r²SCAN+rVV10 than its usual form) and grey As.", "No moments survive from a start with parallel spins.", "The band gap is indirect, from Γ to the zone-boundary point k = (0, 1, 0). The least direct gap lies at the zone-boundary point k = (0.5, 0.5, −0.5). Here k is in the reciprocal axes of the conventional cell.", "In r²SCAN+rVV10, a gap as narrow as this crystal's is often half the real one, or less."], "on_the_method": {"known_error": "On compounds with a large volume per atom in our tests, it missed measured formation enthalpies by 0.06 eV per atom and volumes by 1.7% on average. Its competing phases and elements may have used any of our builds. Put on one zero, their energies agreed within 0.13 meV per atom in nine of ten, but about one magnetic run in fifty ended in another state."}}, "run_times": {"relaxation_and_ground_state": ["The learned potential PET-MAD, first guess at the structure, which DFT may not use (12 atoms): 14 s on 4 vCPUs (AMD EPYC).", "Our DFT code, r²SCAN+rVV10 single point, 4 runs (12 atoms): from 20 s (36 k-points, light settings) to 33 s (36 k-points, spin-polarised, light settings) on 4 vCPUs (Intel Xeon), summing to 99 s.", "Our DFT code, r²SCAN+rVV10 single point, 2 runs (12 atoms): 11 s (108 k-points) and 12 s (192 k-points) on 16 vCPUs (Intel Xeon).", "Our DFT code, r²SCAN+rVV10 relaxation (12 atoms, 60 k-points, 4 steps): 18 s on 16 vCPUs (Intel Xeon).", "Our DFT code, r²SCAN+rVV10 single point with band energies, 3 runs (12 atoms, 80 k-points): from 17 s (bands at 46 k-points) to 37 s (bands at 137 k-points) on 16 vCPUs (Intel Xeon), summing to 84 s.", "Our DFT code, r²SCAN+rVV10+SOC single point with band energies, 2 runs (12 atoms, 36 k-points): 25 s (bands at 11 k-points) and 33 s (with a search for the band edges over many further k-points) on 16 vCPUs (Intel Xeon).", "Together these used 56 vCPU-minutes."]}}